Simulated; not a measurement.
{"formula": "TiMo3N4", "space_group": "Pm-3m", "property": "surface energy and work function", "of": {"face": "(1 0 0)", "terminations": ["TiMoN2, with Mo2N2 at 2.16 Å beneath it as cut", "Mo2N2, with TiMoN2 at 2.16 Å beneath it as cut"]}, "method": {"name": "r²SCAN on a slab", "program": "dft"}, "notes": ["Those differ slightly, which adds to the error of any difference between the runs, and can by itself fail a check.", "The cut breaks 21.4 Mo–Mo (3.05 to 3.06 Å), 21.4 Ti–Mo (3.05 to 3.06 Å), 16.1 Mo–N (2.16 Å) and 5.4 Ti–N (2.16 Å) bonds per nm², for the two new faces together.", "The slab's two sides differ, so its energy and stress are their means, and any pair of numbers is in the order of the terminations.", "The slab is bare and stoichiometric. A learned potential (PET-OMat) chose its cut and starting positions, from which r²SCAN relaxed it, with its middle held."], "caution": "Some of these results are doubtful; see the notes after them.", "values": {"mean_surface_energy_J_per_m2": null, "work_function_eV": null}, "structure": {"cell": {"a": 4.32}, "sites": [["Ti", "1a", 0, 0, 0], ["Mo", "3c", 0, 0.5, 0.5], ["N", "1b", 0.5, 0.5, 0.5], ["N", "3d", 0.5, 0, 0]], "relaxed_in": "r²SCAN", "starting_structure": "an ordered model of a disordered alloy, made by putting other elements into a structure from the Materials Project or the Crystallography Open Database and relaxing it with the learned potential PET-OMat", "slab": {"atoms": 24, "thickness_A": 13.0, "surface_cell": {"a": 4.32, "b": 4.32, "gamma": 90.0}}}, "ground_state": {"method": "r²SCAN", "program": "dft", "energy_above_hull_meV_per_atom": 311, "magnetic_order": "ferrimagnetic"}, "notes_on_the_results": {"notes": ["The slab, or the cell that it's set against, may not have kept the crystal's state of spins and orbitals. So its figures are unreliable, and none is given as a value.", "The remaining notes are on the crystal's structure and ground state.", "Only some starts reach its moments, and DFT often gives such a metal moments that the real one lacks, so this one's may not be real."], "on_the_method": {"known_error": "None applies, since it gives no value."}}, "run_times": {"this_property": ["The learned potential PET-OMat, first guess at the structure, which DFT may not use (8 atoms): 9 s on 4 vCPUs (Intel Xeon).", "The learned potential PET-OMat, screening and relaxations of candidate slabs, 3 runs (at most 96 atoms): from 57 s (1 face) to 2.2 min (7 faces) on 16 vCPUs, summing to 4.5 min.", "r²SCAN relaxation in a fixed cell, 4 runs (spin-polarised, cell with vacuum): from 58 s (24 atoms, 81 k-points, 6 steps) to 4.5 min (48 atoms, 36 k-points, 10 steps) on 16 vCPUs (AMD EPYC), summing to 12 min.", "r²SCAN single point, 7 runs (spin-polarised): from 15 s (8 atoms, 2,704 k-points) to 4.3 min (48 atoms, 78 k-points, cell with vacuum) on 16 vCPUs (AMD EPYC), summing to 14 min.", "r²SCAN relaxation in a fixed cell, with its SCF unconverged (48 atoms, 36 k-points, spin-polarised, cell with vacuum, 2 steps): 44 min on 16 vCPUs (AMD EPYC).", "r²SCAN relaxation in a fixed cell (48 atoms, 36 k-points, spin-polarised, cell with vacuum, 10 steps): 89 min on 32 vCPUs (Intel Xeon).", "Together these used 67 vCPU-hours.", "These runs were for 4 cuts of its faces together."]}}